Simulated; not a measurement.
{"film": "amorphous In–Ga–Zn oxide (In:Ga:Zn = 2:3:1)", "defect": "one added H", "method": "Plane-wave PAW DFT in VASP 6.6.1, with the potentials In_d, Ga_d_GW, Zn, O and H, at 450 eV, in a periodic amorphous cell of about 72 metal atoms, made self-consistent at the one k-point (¼, ¼, ¼). Each run begins with a rough one in PBEsol, which in a charged cell gives a BRMIX warning, as it starts from neutral atoms. Every run is a single point at a structure that r²SCAN relaxed in our DFT code, in a cell that a learned potential had quenched. A defect's structure is a minimum from a search about one site. It needn't be the lowest there, nor its charge the stable one. The cell has one defect for about 100 O, and a uniform background cancels any charge. Its O are matched to the perfect film's by the least movement, which also names any vacant site, and a distance from the defect is from the nearest of that site and its H. r²SCAN and LAK are meta-GGAs, and HSE06 is a screened hybrid. A quadrupole coupling, as NMR sees it, is C_Q = eQV_zz/h, where V_zz is the largest principal value in size of the electric field gradient at the nucleus, with the atoms at rest and no spin. η is that tensor's asymmetry, from 0 to 1, and near 1 the sign of C_Q means little. Q is 2.85783 for ²H, −25.58 for ¹⁷O, 772 for ¹¹⁵In, 107 for ⁷¹Ga and 122 for ⁶⁷Zn, in mb (Pyykkö, Mol. Phys. 116, 1328, 2018), the last good to 8%. The cores are frozen, so their polarisation is left out. The atoms described are any H, any hydroxyl's O, the nearest metal to any H on metal and, where electrons are trapped, the nearby metal or pair of metals whose spheres gain most s electrons in r²SCAN. Beside an H, those must also match the metals that hold the electrons in our DFT code. If that leaves no O or no metal, the most changed one is added, which is that within 4 Å whose 1s level the defect moves most, up or down. In, Ga and Zn count as bonded to O within 2.65, 2.35 and 2.5 Å, and to H within 2.45, 2.2 and 2.25, and H to O within 1.3.", "film's_making": "The film is modelled by 8 cubic, periodic and stoichiometric cells of 174 atoms, with no surface and no hydrogen of their own. A learned potential cooled each from a melt, at 10 K/ps from 1,900 to 700 K, at no pressure. r²SCAN relaxed the cells to zero pressure, though a cube keeps a shear stress of about 1 GPa, and aged them: it put a vacancy (neutral, and +2) or a proton at each O, or a hydride beside each metal atom, relaxed, undid that and relaxed again, and kept any form that was over 0.04 eV lower with no O–O or metal–metal bond. A wider search can still find lower ones. A sputtered or ALD film isn't made so, and its structure may differ.", "known_errors": "Against PySCF's r²SCAN with all electrons in 11 small molecules, the gradients at In, Ga and Zn were on average 10 to 12% too small with the usual potentials, and 2 to 4% with semicore ones, which free the next s and p shells. With either they were about 4% too small at O, and 3% too large at H. In four cells of amorphous InGaZnO₄, semicore potentials raised In's by 10%, Ga's by 9% and Zn's by 4%. No value here is corrected for that. In five defects' cells with the usual potentials, a cutoff of 600 eV or four k-points moved an element's in r²SCAN by under 1% on average. No larger cell was tried, and no second code has repeated a film.", "lab_check": "Against seven measured couplings of Zn, Ga and O in crystalline oxides and hydroxides, r²SCAN's median miss was 20%, which misses our bar of 15%, LAK's 20% and HSE06's 18%. r²SCAN's were 20 to 26% too small at three Ga, 43% at the one Zn, and up to 17% too large at three O. With semicore potentials, which we tried afterwards, its median miss was 18%. We found none at In or H, or in a film.", "series": "Quadrupole couplings: added H atoms in amorphous In–Ga–Zn oxide (In:Ga:Zn = 2:3:1)", "cell": {"name": "cell 5, site 133", "atoms_with_no_defect": "In24 Ga36 Zn12 O102", "side_Å": 12.95, "film's_density_g/cm³": 5.81}, "charge": "−1", "hydrogen_is": "a hydroxyl", "atoms_within_4_Å_of_the_defect_or_described_below,_by_their_numbers_in_this_cell,_xyz_in_Å": "H 174: 0.00 0.00 0.00; O 133: 0.72 0.30 0.61; O 139: -1.53 -0.19 -0.72; Ga 47: 2.48 0.34 -0.05; In 10: -2.35 0.52 1.12; O 91: -1.35 -1.01 2.19; In 16: 1.16 -1.04 2.29; O 81: 0.63 -2.61 0.96; O 105: -1.68 2.30 0.31; In 15: -1.64 1.72 -1.75; Ga 30: -1.89 -1.82 -1.49; O 138: 2.81 -1.22 -1.03; O 106: -0.27 -2.73 -1.97; O 127: 2.71 1.68 -1.21; In 5: 1.55 -2.91 -0.93; O 93: -0.74 0.66 -3.31; O 95: 3.15 -0.18 1.59; In 2: -1.31 -3.15 1.32; O 74: -0.09 3.36 -1.53; Zn 68: 0.14 2.21 2.95; O 150: 0.78 3.37 1.54; Ga 46: -0.56 3.73 0.34; O 116: -2.82 -2.54 -0.02; O 144: 1.42 0.78 3.45; Ga 39: 1.74 3.10 -1.75; In 21: -2.41 3.41 3.17", "about_this_form": ["A wider search in r²SCAN has since found a lower form at this site and charge.", "In r²SCAN this form's highest filled level lies over the conduction edge or within 0.3 eV of it, so in a larger cell the band may take its electrons.", "Its H is bonded as at charge +1, and metals nearby trap the two further electrons. Except in Ga-rich films with no In, such forms nearly always lie over their site's form at +1 in HSE06, even with the Fermi level at the conduction edge."], "nuclei": [{"nucleus": "²H of atom 174", "is": "a hydroxyl's H", "neighbours_(and_how_many_O_each_metal_has)": "nearest O at 0.989 and 1.70 Å; its O has Ga at 1.87 Å (4 O), In at 2.19 Å (6 O)", "C_Q_MHz": {"r²SCAN": 0.216, "LAK": 0.214, "HSE06": 0.216}, "η": {"r²SCAN": 0.06, "LAK": 0.06, "HSE06": 0.06}}, {"nucleus": "¹⁷O of atom 133", "is": "a hydroxyl's O", "neighbours_(and_how_many_O_each_metal_has)": "Ga at 1.87 Å (4 O), In at 2.19 Å (6 O); H at 0.989 Å", "from_the_defect_Å": 0.99, "in_the_perfect_film": "Ga at 1.89 Å (4 O), Zn at 2.11 Å (5 O), In at 2.19 Å (6 O), In at 2.43 Å (5 O)", "moved_from_there_Å": 0.6, "in_the_perfect_film_in_r²SCAN": {"C_Q_MHz": -3.65, "η": 0.86}, "C_Q_MHz": {"r²SCAN": -5.31, "LAK": -5.45, "HSE06": -5.36}, "η": {"r²SCAN": 0.88, "LAK": 0.8, "HSE06": 0.89}}, {"nucleus": "¹¹⁵In of atom 21", "is": "a metal with a share of the trapped electrons", "neighbours": "O at 2.13, 2.20, 2.37 and 2.42 Å; nearest metal Zn at 2.82 Å", "from_the_defect_Å": 5.24, "in_the_perfect_film": "O at 2.09, 2.15, 2.16, 2.24, 2.29 and 2.30 Å; nearest metal Ga at 3.09 Å", "moved_from_there_Å": 0.15, "s_electrons_gained_in_r²SCAN": 0.23, "in_the_perfect_film_in_r²SCAN": {"C_Q_MHz": -109, "η": 0.98}, "C_Q_MHz": {"r²SCAN": -264, "LAK": -280, "HSE06": -287}, "η": {"r²SCAN": 0.36, "LAK": 0.34, "HSE06": 0.34}}, {"nucleus": "⁶⁷Zn of atom 68", "is": "a metal with a share of the trapped electrons", "neighbours": "O at 1.94, 1.99 and 2.00 Å; nearest metal In at 2.82 Å", "from_the_defect_Å": 3.69, "in_the_perfect_film": "O at 1.92, 1.98, 2.11, 2.11 and 2.23 Å; nearest metal Ga at 2.92 Å", "moved_from_there_Å": 0.54, "s_electrons_gained_in_r²SCAN": 0.06, "in_the_perfect_film_in_r²SCAN": {"C_Q_MHz": 22.1, "η": 0.85}, "C_Q_MHz": {"r²SCAN": 24.0, "LAK": 23.7, "HSE06": 23.5}, "η": {"r²SCAN": 0.56, "LAK": 0.55, "HSE06": 0.58}}], "other_atoms_within_4_Å": {"columns": "the atom (and its neighbours), its distance from the defect in Å, C_Q in MHz in the perfect film in r²SCAN, the same here in r²SCAN, LAK and HSE06, and η here in r²SCAN", "rows": ["O 139 (In2Ga) 1.70 5.36 -3.21 -3.00 -3.37 0.77", "Ga 47 (4 O) 2.50 21.1 -23.1 -23.2 -24.2 0.44", "In 10 (5 O) 2.65 246 197 195 207 0.90", "O 91 (In3Ga, was In2Ga) 2.76 4.11 -2.98 -2.77 -3.07 0.81", "In 16 (6 O) 2.77 263 275 271 289 0.34", "O 81 (In3) 2.85 4.07 4.37 4.08 4.58 0.24", "O 105 (In2Ga, was In2GaZn) 2.87 4.54 5.78 5.36 5.96 0.70", "In 15 (6 O, was 5 O) 2.96 180 -160 -159 -171 0.97", "Ga 30 (4 O) 3.02 11.2 10.5 10.3 11.0 0.82", "O 138 (InGaZn) 3.23 4.84 4.21 3.89 4.41 0.51", "O 106 (In3Ga) 3.38 -2.95 -3.40 -3.21 -3.54 0.63", "O 127 (Ga2) 3.41 -4.80 -5.70 -5.35 -5.95 0.49", "In 5 (5 O) 3.43 -207 -210 -208 -219 0.66", "O 93 (In2Ga) 3.45 5.29 5.46 5.05 5.72 0.19", "O 95 (InGa2Zn) 3.53 -3.23 -3.39 -3.25 -3.46 0.20", "In 2 (6 O) 3.66 162 -158 -156 -166 0.02", "O 74 (InGa2Zn, was InGa2) 3.69 5.94 2.09 1.97 2.19 0.66", "O 150 (InGaZn) 3.78 4.64 5.50 5.08 5.67 0.18", "Ga 46 (4 O) 3.79 -13.4 26.4 26.6 27.2 0.80", "O 116 (InGa2) 3.79 4.37 3.68 3.42 3.79 0.61", "O 144 (InGa2Zn) 3.81 -1.00 -1.71 -1.68 -1.84 0.84", "Ga 39 (4 O) 3.96 -15.2 17.5 17.5 18.2 0.87"]}, "run_times": ["r²SCAN ground state, with core levels and field gradients, in VASP, 2 runs (174 to 175 atoms): 715 to 768 s each on 16 vCPUs (AMD EPYC, Intel Xeon).", "LAK ground state, with core levels and field gradients, in VASP (175 atoms): 712 s on 16 vCPUs (Intel Xeon).", "HSE06 ground state, with core levels and field gradients, in VASP (175 atoms): 3,152 s on 16 vCPUs (Intel Xeon)."]}